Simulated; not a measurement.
{"formula": "W4Rh5Cu", "space_group": "Pmmm", "property": "relaxed structure and formation energy", "method": {"name": "r²SCAN", "program": "our DFT code", "known_error": "On alloys and other crystals with few anions or none in our tests, it missed measured formation enthalpies by 0.05 eV per atom and volumes by 1.5% on average. Its competing phases and elements may have used any of our builds. Put on one zero, their energies agreed within 0.13 meV per atom in nine of ten, but about one magnetic run in fifty ended in another state."}, "notes": ["A learned potential took the relaxation's first steps, and DFT finished it. No distortion of lower symmetry was looked for, except any that an order of spins or orbitals brings, so the crystal may be unstable against one.", "The values with spin–orbit coupling rest on a further run, with no atom moved. All the others leave it out. In our tests on six compounds, our DFT code and VASP differed by 0.01 eV per atom on average in the coupling's effect on the formation energy.", "The hull is built from a list of measured and predicted phases of these elements, in the same method. Most of those were relaxed by a learned potential and then loosely by DFT, which in a few left the potential's cell as it was.", "In our tests the cohesive energies of 22 transition metals missed by 0.4 eV per atom on average, and a compound carries its elements' errors in proportion.", "The states at the Fermi level are averaged over about 0.1 eV.", "A label such as W1 counts that element's sites, in the structure's order.", "The formation energy is relative to bcc W, fcc Rh and fcc Cu.", "Our list of phases has no other structure of this formula, so none was compared."], "structure": {"cell": {"a": 2.737, "b": 3.835, "c": 13.615}, "sites": [["W", "2q", 0, 0, 0.1011], ["W", "2q", 0, 0, 0.3056], ["Rh", "1f", 0.5, 0.5, 0], ["Rh", "2t", 0.5, 0.5, 0.2002], ["Rh", "2t", 0.5, 0.5, 0.4025], ["Cu", "1c", 0, 0, 0.5]], "relaxed_in": "r²SCAN", "before_relaxation": {"source": "a calculated one from the Alexandria database", "space_group": "Pmmm", "cell": {"a": 2.768, "b": 3.866, "c": 13.76}, "sites": [["W", "2q", 0, 0, 0.1013], ["W", "2q", 0, 0, 0.3053], ["Rh", "1f", 0.5, 0.5, 0], ["Rh", "2t", 0.5, 0.5, 0.1999], ["Rh", "2t", 0.5, 0.5, 0.4018], ["Cu", "1c", 0, 0, 0.5]]}}, "values": {"formation_energy_eV_per_atom": -0.126, "energy_above_hull_meV_per_atom": 72, "cohesive_energy_eV_per_atom": 6.42, "band_gap_eV": 0.0, "states_at_fermi_level_per_eV_per_atom": 0.6, "unenhanced_sommerfeld_coefficient_mJ_per_K2_per_mol_of_atoms": 1.42, "density_g_per_cm3": 15.26, "volume_Å3_per_atom": 14.29, "magnetic_order": "none", "formation_energy_with_spin_orbit_eV_per_atom": -0.114, "band_gap_with_spin_orbit_eV": 0.0, "states_at_fermi_level_with_spin_orbit_per_eV_per_atom": 0.61, "dimensions_of_bonding": 3, "is_polar": false, "nearest_neighbours_Å": {"Rh–Rh": 2.65, "W–Cu": 2.65, "W–Rh": 2.7}, "neighbours": {"W1": "8 Rh (4 at 2.71 and 4 at 2.73 Å) and 4 W (2 at 2.74, 1 at 2.75 and 1 at 2.78 Å) [cuboctahedron]", "W2": "1 Cu at 2.65 Å, 8 Rh (4 at 2.70 and 4 at 2.76 Å) and 3 W (2 at 2.74 and 1 at 2.78 Å) [cuboctahedron]", "Rh1": "4 Rh (2 at 2.73 and 2 at 2.74 Å) and 8 W at 2.73 Å [cuboctahedron]", "Rh2": "8 W (4 at 2.71 and 4 at 2.76 Å) and 4 Rh (1 at 2.73, 2 at 2.74 and 1 at 2.75 Å) [cuboctahedron]", "Rh3": "4 Rh (1 at 2.65, 2 at 2.74 and 1 at 2.75 Å), 4 W at 2.70 Å and 4 Cu at 2.70 Å [cuboctahedron]", "Cu": "2 W at 2.65 Å, 8 Rh at 2.70 Å and 2 Cu at 2.74 Å [cuboctahedron]"}, "lowest_mixture_of_other_formulas": [{"formula": "WRh2", "space_group": "Pnma", "share_of_atoms": 0.75, "formation_energy_eV_per_atom": -0.264, "structure_is_from": "Alexandria"}, {"formula": "W", "share_of_atoms": 0.15}, {"formula": "Cu", "share_of_atoms": 0.1}], "energy_above_that_mixture_meV_per_atom": 72}, "notes_on_the_results": {"notes": ["No lower state came from starting with parallel or opposed spins."]}, "run_times": {"relaxation_and_ground_state": ["The learned potential PET-MAD, first guess at the structure, which DFT may not use (10 atoms): 14 s on 4 vCPUs (AMD EPYC).", "Our DFT code, r²SCAN single point, 8 runs (10 atoms): from 11 s (60 k-points, spin-polarised) to 47 s (224 k-points, spin-polarised, light settings) on 4 vCPUs, summing to 3.1 min.", "Our DFT code, r²SCAN single point, 5 runs (20 atoms, spin-polarised, light settings): from 10 s (112 k-points) to 14 s (120 k-points) on 16 vCPUs (AMD EPYC), summing to 61 s.", "Our DFT code, r²SCAN relaxation, 2 runs (10 atoms, 5 steps): 7 s (252 k-points) and 11 s (630 k-points) on 16 vCPUs (AMD EPYC).", "Our DFT code, r²SCAN single point with band energies (10 atoms, 280 k-points, bands at 281 k-points): 18 s on 16 vCPUs (Intel Xeon).", "Our DFT code, r²SCAN single point with density of states (10 atoms, 144 k-points, 1,152-point k-mesh for the density of states): 9 s on 16 vCPUs (AMD EPYC).", "Our DFT code, r²SCAN+SOC single point with density of states (10 atoms, 144 k-points, 1,152-point k-mesh for the density of states): 85 s on 16 vCPUs (Intel Xeon).", "Together these used 64 vCPU-minutes."]}}